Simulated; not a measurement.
{"formula": "FeTa2Se6", "space_group": "C2/m", "property": "altermagnetism and spin splitting", "method": {"name": "r²SCAN+rVV10", "program": "dft", "known_error": "Its classing of a given order agreed with a second analysis for all 137 antiferromagnets in our tests, so it is as sure as the calculated order and structure."}, "notes": ["These values belong to the calculated collinear order, which may well not be the real one, and another order would have others.", "The values leave out spin–orbit coupling.", "The remaining notes are on the crystal's structure and ground state.", "Without a U, r²SCAN+rVV10 can turn an insulating sulfide or selenide with moments into a metal, as r²SCAN did GaV₄S₈ in our tests, though most such metals had no gap in HSE06 either.", "r²SCAN+rVV10 can give a metal moments that are too large, or that the real one lacks, and can choose the wrong order."], "caution": "The crystal's structure or ground state is in some doubt; see the notes after the results.", "values": {"is_altermagnet": false, "largest_spin_moment_within_a_sphere_μB": 2.55}, "structure": {"cell": {"a": 12.786, "b": 3.401, "c": 10.416, "beta": 118.86}, "sites": [["Fe", "2a", 0, 0, 0], ["Ta", "4i", 0.3267, 0, 0.7159], ["Se", "4i", 0.0023, 0, 0.231], ["Se", "4i", 0.2121, 0, 0.1217], ["Se", "4i", 0.3367, 0, 0.4592]], "relaxed_in": "r²SCAN+rVV10", "starting_structure": "a calculated one from the Alexandria database"}, "ground_state": {"method": "r²SCAN+rVV10", "program": "dft", "energy_above_hull_meV_per_atom": 30, "magnetic_order": "antiferromagnetic", "kind_of_order_is_decided_in_this_method": false}, "notes_on_the_results": {"notes": ["In the calculated order, spins are parallel out to 3.40 Å, and opposed in all of the Fe–Fe pairs at 6.62 Å and in none at 6.80 Å. The real crystal's pattern can be another.", "It isn't an altermagnet, since a translation takes one spin's atoms to the other's, which makes the two spins' bands the same at every k-point. None of the orders that were searched is one.", "The remaining notes are on the crystal's structure and ground state.", "The magnetic order is undecided, since the lowest states are too close to rank with confidence."]}}